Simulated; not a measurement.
{"formula": "KLi2CuI4", "space_group": "I-42m", "property": "orbital make-up of the electronic states", "method": {"name": "r²SCAN+rVV10, with Löwdin's projections of the states", "program": "our DFT code", "known_error": "In our tests on 61 crystals, our DFT code and VASP agreed within 0.05 eV on a centre and 1 point on a share nine times in ten, but another choice of orbitals often changes a share by 10 to 60% of itself, and typically moves a centre by 0.1 eV, or by 0.3 for an early metal's d and 0.7 for a metal's p."}, "notes": ["Our DFT code projects the states on free atoms' orbitals, made orthogonal by Löwdin's method, and our own script averages over energy, so counts and shares are approximate.", "A shell's centre is the mean energy of the middle 80% of its filled states, over all its element's atoms, and its marks are the means around their 10% and 90% points. Its count includes its share of the bonds, so a formally empty shell has one too.", "Energies are from the valence-band top, and states are counted down to −12 eV, or −17 for K 3p and I 5p. A shell may have gaps between its marks, so its centre is a mean and needn't be a level. Weight in a distant band can pull a mark far out, and the centre too.", "The shares of the highest filled and the lowest empty state are means over any states that are degenerate with them. Those within 0.3 eV can differ, since a flatter band nearby can outweigh that state.", "These states are calculated without spin–orbit coupling, which would split I 5p.", "The remaining notes are on the crystal's structure and ground state.", "r²SCAN binds monovalent Cu in halides too weakly against divalent Cu and the metal, by 0.3 to 0.5 eV for each Cu atom in our tests against measurement. So it makes the real CuCl, CuBr and CuI unstable, and halides with less Cu too stable.", "r²SCAN+rVV10 puts Cu's and Ag's filled d levels too high, so such a compound's gap is typically 1 to 2 eV too narrow, and can close."], "caution": "Some of these results are doubtful; see the notes after them.", "structure": {"cell": {"a": 7.547, "c": 9.005}, "sites": [["K", "2a", 0, 0, 0], ["Li", "4d", 0, 0.5, 0.25], ["Cu", "2b", 0, 0, 0.5], ["I", "8i", 0.2038, 0.2038, 0.342]], "relaxed_in": "r²SCAN+rVV10", "starting_structure": "a calculated one from the Alexandria database"}, "values": {"filled_shells": {"K 3p": {"electrons_per_atom": 6.0, "centre_eV": -13.8, "lower_mark_eV": -13.8, "upper_mark_eV": -13.7}, "Cu 3d": {"electrons_per_atom": 9.9, "centre_eV": -0.67, "lower_mark_eV": -2.5, "upper_mark_eV": -0.1}, "I 5p": {"electrons_per_atom": 5.6, "centre_eV": -2.56, "lower_mark_eV": -3.7, "upper_mark_eV": -1.0}}, "shares_within_0.3_eV_of_the_valence_band_top_percent": {"Cu 3d": 69, "I 5p": 28, "the rest": 3}, "shares_within_0.3_eV_of_the_conduction_band_bottom_percent": {"I 5p": 3, "the rest": 97}, "shares_of_the_highest_filled_state_percent": {"Cu 3d": 70, "I 5p": 26, "the rest": 3}, "shares_of_the_lowest_empty_state_percent": {"the rest": 100}}, "ground_state": {"method": "r²SCAN+rVV10", "program": "our DFT code", "energy_above_hull_meV_per_atom": 52, "magnetic_order": "none"}, "notes_on_the_results": {"notes": ["The highest energy at which K 3p holds most of the states is −13.73 eV, and the next band begins 0.65 eV above that.", "The rest of the states lies in shells that aren't named, such as most elements' outer s, or in no orbital, as between the atoms. At the conduction-band bottom it is so large that the named shells are a poor description. Most metals' empty p shells aren't projected on, so their neighbours' counts and shares take in part of that weight."]}, "run_times": {"this_property": ["Our DFT code, r²SCAN+rVV10 single point with density of states (8 atoms, 5×5×5 k-mesh, 11×11×11 k-mesh for the density of states): 36 s on 16 vCPUs (Intel Xeon)."]}}